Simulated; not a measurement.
{"material": "amorphous SiO₂/largely crystalline HfO₂ with an oxide layer of 75% Rb and 25% Y", "family": "dipole layers between amorphous silica and largely crystalline hafnia", "design": {"dopant": "Rb", "codopant": "Y", "share": 25}, "added_cations_1e14_per_cm2": {"Rb": 5.44, "Y": 1.81}, "method": "Learned potentials made this structure. NEP89 quenched the two films, and PET-MAD relaxed them, and then, with every mass set to 25 u, melted the middle of the stack at 5000 K, held it at 3200 K for 4.5 ps, cooled it to 1400 K in 9 ps and then to 100 K, and relaxed it. r²SCAN at 500 eV (PAW, Γ point, dipole correction) then relaxed it for up to 12 steps, towards 0.12 eV/Å. Atoms tagged 0 stayed where the potentials put them, and those tagged 2 moved as one body. The undoped stacks' and crystalline oxides' values were calculated beforehand in the DFT code, with the same PAW files. A threshold shift is the vacuum step of a blank, which is the same stack with a layer of HfO₂, less this stack's.", "check_against_measurements": "This method missed its check: for six elements, differences between mean shifts were 0.32 V off, where 0.25 was allowed and predicting no change gives 0.44. That supports a large change's direction, and not its size. The other quantities are unchecked. No measured shift was compared for Rb. Measured with Y alone, in other stacks: −0.14 V for 0.1 nm of its oxide, and −0.22 V for 0.7 nm (Zheng et al., IEEE Transactions on Electron Devices, 2022).", "limits": "There is no silicon channel, gate metal or fixed charge, and the layer was put at the interface by hand. The potentials have no explicit long-range electrostatics. PET-MAD's energies favour large dipoles more than r²SCAN's do, so it probably exaggerates differences between layers. The slab's free faces can set its gap. The melt's height is fixed by an assumed volume for each oxide, which the added thickness mostly repeats.", "note": "This is one small glass. Its step scatters from glass to glass by 0.6 to 1.2 V, depending on the layer, so only the mean of many is a prediction. A state's shares are as the DFT code divides it among the atoms, and another division would give other shares.", "zero_of_the_shifts": "The blank only adds HfO₂ to HfO₂, which should shift nothing, yet its vacuum step lies 0.26 ± 0.05 V from that of the stack with no layer, for an unknown cause. So the zero of these shifts is unsure by about that much, and those from the blank were mostly more negative than the measured ones.", "threshold_shift_of_all_cells_V": {"mean": -1.668, "standard_error": 0.107, "cells": 122, "mean_from_the_stack_with_no_layer": -1.406}, "r2SCAN": {"vacuum_step_hafnia_less_silica_eV": 0.551, "slab_gap_eV": 3.083, "highest_filled_state_shares": {"Si": 0.0, "O": 0.94, "Hf": 0.05, "Rb": 0.0, "Y": 0.0}, "lowest_empty_state_shares": {"Si": 0.19, "O": 0.61, "Hf": 0.01, "Rb": 0.16, "Y": 0.03}, "threshold_shift_V": -1.947, "largest_force_left_eV_per_angstrom": 0.177, "dopants": {"Rb": {"effective_coordination_number": 5.15, "oxygen_bond_angstrom": 2.88, "share_of_its_oxygens_on_Si": 0.52, "share_of_its_oxygens_on_Hf": 0.48}, "Y": {"effective_coordination_number": 4.87, "oxygen_bond_angstrom": 2.2, "share_of_its_oxygens_on_Si": 0.22, "share_of_its_oxygens_on_Hf": 0.78}}, "Si_O_Si_bridges": 46, "oxygens_on_one_Si": 4, "O_O_bonds": 0}, "structure_from_the_learned_potentials": {"cell_angstrom": [10.5, 10.5, 29.0], "elements": "Si O O Si O O O O O O O O O O Si O O O O Si O Si O Si O O O Si O O Si O Si Si O O O O O Si O O Si Si Si Si Si O O O O O O Si Si O O O Si Si Si Si O O O O O O Si Si O O O O Hf O O Hf Hf O O Hf O O O O O Hf Hf O O Hf Hf O O Hf O O O O O Hf O O O Hf Hf Hf O O Hf O O O Hf O O O O O O O O Hf O Hf Hf Hf Hf O O O O O O O O Hf Hf Hf Hf O O O O Rb Rb Rb O Rb O O Y Rb Y O O Rb", "tags": "10011111001101001000000010101101100110010001010000011001001111001111100122122122222111111222112121112121222112121222112211221121211122121222111111111111111111", "positions_angstrom": [[5.858, 5.645, 9.695], [6.033, 1.217, 6.158], [3.886, 8.082, 8.474], [3.452, 4.948, 11.756], [1.468, 1.085, 11.782], [0.344, 6.761, 11.826], [9.933, 0.469, 9.889], [7.084, 4.662, 10.027], [4.447, 2.524, 7.885], [1.002, 2.716, 5.122], [2.984, 3.366, 12.107], [6.434, 1.99, 9.991], [8.086, 0.843, 7.844], [1.466, 7.655, 9.608], [3.244, 1.565, 8.414], [6.092, 9.52, 7.69], [2.266, 5.466, 10.776], [9.304, 9.105, 7.893], [6.905, 5.936, 5.887], [1.547, 9.244, 5.725], [5.449, 5.414, 8.137], [9.769, 4.477, 8.354], [0.288, 3.91, 7.254], [2.596, 6.413, 5.848], [6.752, 0.829, 12.271], [10.462, 9.365, 5.446], [7.82, 9.481, 10.053], [6.982, 0.121, 6.86], [3.711, 5.731, 13.09], [4.722, 5.108, 10.719], [2.14, 1.703, 5.736], [8.237, 2.96, 11.545], [7.14, 8.288, 11.036], [4.805, 9.402, 8.661], [7.857, 9.764, 5.792], [8.892, 3.237, 9.009], [9.95, 8.089, 14.033], [8.753, 5.523, 7.664], [1.642, 5.239, 5.25], [2.832, 1.933, 11.382], [5.622, 3.816, 5.986], [9.032, 7.354, 5.829], [8.516, 5.862, 6.1], [8.046, 1.828, 12.698], [4.952, 2.414, 6.334], [10.491, 0.358, 11.436], [9.152, 8.893, 6.258], [4.192, 6.049, 5.829], [2.104, 0.169, 5.184], [2.278, 7.878, 5.143], [9.487, 4.816, 5.239], [2.711, 2.106, 9.804], [0.177, 9.298, 11.796], [5.515, 5.344, 6.501], [2.284, 7.912, 8.226], [5.297, 9.975, 10.138], [2.138, 6.531, 7.403], [2.01, 1.713, 7.372], [8.781, 10.236, 8.947], [9.924, 7.97, 12.441], [0.954, 6.282, 10.402], [7.646, 3.165, 10.063], [3.814, 0.082, 8.252], [1.738, 9.137, 7.329], [10.491, 5.332, 9.538], [9.441, 0.955, 12.526], [6.37, 7.174, 10.044], [4.248, 1.154, 11.678], [5.727, 0.852, 10.974], [0.465, 4.179, 5.664], [3.65, 2.209, 5.387], [6.132, 8.66, 12.226], [7.348, 10.048, 23.812], [2.1, 3.036, 23.83], [7.706, 8.307, 19.617], [2.1, 10.041, 23.817], [4.544, 6.534, 23.878], [2.12, 8.097, 19.715], [5.972, 3.037, 22.338], [9.788, 3.04, 23.876], [7.348, 3.044, 23.806], [0.727, 10.042, 22.346], [9.789, 6.544, 23.869], [9.222, 3.456, 16.68], [10.484, 10.086, 16.231], [0.916, 8.373, 18.183], [3.445, 2.981, 19.498], [5.145, 3.315, 18.352], [7.646, 4.914, 19.848], [2.1, 6.544, 23.828], [4.544, 3.031, 23.873], [0.73, 3.043, 22.355], [2.243, 4.766, 19.628], [0.964, 3.069, 20.249], [10.113, 4.791, 22.06], [5.112, 9.883, 18.062], [2.136, 8.289, 21.866], [1.136, 10.022, 20.186], [6.234, 8.144, 18.222], [6.271, 10.032, 20.104], [7.384, 8.291, 21.861], [8.873, 9.02, 15.661], [10.111, 8.293, 22.054], [1.008, 6.469, 20.216], [2.139, 4.794, 21.873], [8.642, 8.292, 23.443], [3.392, 1.284, 23.451], [7.555, 1.207, 19.698], [8.687, 6.54, 19.522], [7.386, 4.799, 21.857], [2.233, 1.354, 19.77], [4.543, 10.034, 23.876], [8.708, 8.751, 17.656], [9.789, 10.042, 23.869], [8.639, 1.292, 23.44], [7.383, 1.292, 21.854], [3.474, 6.455, 20.108], [6.223, 6.583, 20.306], [10.112, 1.295, 22.056], [4.856, 1.285, 22.054], [8.851, 9.992, 19.91], [7.788, 0.093, 15.19], [4.862, 4.788, 22.063], [3.392, 8.284, 23.452], [6.235, 3.021, 20.166], [4.911, 6.592, 18.751], [8.64, 4.791, 23.443], [10.266, 10.034, 18.31], [5.974, 10.037, 22.343], [0.961, 1.34, 18.178], [8.746, 3.231, 19.685], [1.058, 4.453, 18.042], [2.136, 1.296, 21.866], [4.86, 8.285, 22.06], [3.598, 0.245, 18.959], [7.349, 6.543, 23.822], [8.836, 1.224, 18.057], [0.73, 6.542, 22.351], [5.978, 6.538, 22.348], [3.395, 4.785, 23.456], [10.204, 2.957, 18.331], [3.829, 4.991, 18.047], [6.375, 4.971, 18.313], [6.195, 1.278, 18.147], [7.277, 7.932, 15.031], [6.919, 5.51, 13.61], [2.317, 8.71, 15.924], [3.309, 8.3, 11.855], [7.875, 2.56, 14.075], [3.23, 4.345, 15.471], [3.703, 8.216, 18.306], [8.47, 7.658, 11.765], [7.504, 2.11, 16.278], [9.864, 6.226, 17.058], [6.126, 9.501, 14.363], [4.87, 9.896, 16.087], [5.528, 3.093, 16.431], [0.308, 1.895, 14.89]]}, "structure_after_r2SCAN": {"cell_angstrom": [10.5, 10.5, 29.0], "elements": "Si O O Si O O O O O O O O O O Si O O O O Si O Si O Si O O O Si O O Si O Si Si O O O O O Si O O Si Si Si Si Si O O O O O O Si Si O O O Si Si Si Si O O O O O O Si Si O O O O Hf O O Hf Hf O O Hf O O O O O Hf Hf O O Hf Hf O O Hf O O O O O Hf O O O Hf Hf Hf O O Hf O O O Hf O O O O O O O O Hf O Hf Hf Hf Hf O O O O O O O O Hf Hf Hf Hf O O O O Rb Rb Rb O Rb O O Y Rb Y O O Rb", "tags": "10011111001101001000000010101101100110010001010000011001001111001111100122122122222111111222112121112121222112121222112211221121211122121222111111111111111111", "positions_angstrom": [[5.926, 5.616, 9.693], [6.033, 1.217, 6.158], [3.886, 8.082, 8.474], [3.458, 4.952, 11.701], [1.548, 1.043, 11.748], [0.509, 6.618, 11.774], [10.039, 0.404, 9.833], [7.082, 4.549, 9.996], [4.447, 2.524, 7.885], [1.002, 2.716, 5.122], [3.077, 3.349, 12.088], [6.457, 1.913, 9.933], [8.086, 0.843, 7.844], [1.49, 7.616, 9.596], [3.244, 1.565, 8.414], [6.092, 9.52, 7.69], [2.346, 5.3, 10.556], [9.304, 9.105, 7.893], [6.905, 5.936, 5.887], [1.547, 9.244, 5.725], [5.449, 5.414, 8.137], [9.769, 4.477, 8.354], [0.288, 3.91, 7.254], [2.596, 6.413, 5.848], [6.818, 0.765, 12.226], [10.462, 9.365, 5.446], [7.841, 9.51, 10.021], [6.982, 0.121, 6.86], [3.482, 5.797, 13.02], [4.795, 5.205, 10.771], [2.14, 1.703, 5.736], [8.378, 2.771, 11.401], [7.282, 8.214, 10.951], [4.805, 9.402, 8.661], [7.857, 9.764, 5.792], [8.899, 3.207, 8.918], [10.171, 7.871, 13.898], [8.753, 5.523, 7.664], [1.642, 5.239, 5.25], [2.901, 1.919, 11.368], [5.622, 3.816, 5.986], [9.032, 7.354, 5.829], [8.516, 5.862, 6.1], [8.175, 1.699, 12.601], [4.952, 2.414, 6.334], [10.612, 0.25, 11.374], [9.152, 8.893, 6.258], [4.192, 6.049, 5.829], [2.104, 0.169, 5.184], [2.278, 7.878, 5.143], [9.487, 4.816, 5.239], [2.726, 2.115, 9.796], [0.387, 9.197, 11.713], [5.515, 5.344, 6.501], [2.284, 7.912, 8.226], [5.293, 9.929, 10.135], [2.138, 6.531, 7.403], [2.01, 1.713, 7.372], [8.814, 10.247, 8.937], [10.108, 7.855, 12.315], [1.05, 6.188, 10.33], [7.679, 3.074, 9.998], [3.814, 0.082, 8.252], [1.738, 9.137, 7.329], [10.491, 5.309, 9.519], [9.515, 0.751, 12.445], [6.545, 7.118, 9.931], [4.312, 1.138, 11.639], [5.781, 0.797, 10.948], [0.465, 4.179, 5.664], [3.65, 2.209, 5.387], [6.258, 8.562, 12.115], [7.795, 9.742, 23.47], [2.547, 2.731, 23.487], [8.127, 7.986, 19.315], [2.547, 9.736, 23.475], [4.99, 6.228, 23.536], [2.623, 7.861, 19.358], [6.419, 2.731, 21.996], [10.234, 2.735, 23.533], [7.794, 2.739, 23.463], [1.174, 9.737, 22.003], [10.236, 6.238, 23.527], [9.592, 3.227, 16.438], [10.818, 9.833, 15.939], [1.39, 8.132, 17.844], [3.865, 2.556, 19.059], [5.563, 3.01, 18.029], [8.075, 4.618, 19.502], [2.547, 6.238, 23.486], [4.99, 2.726, 23.531], [1.176, 2.738, 22.012], [2.672, 4.487, 19.305], [1.412, 2.765, 19.903], [10.56, 4.486, 21.718], [5.453, 9.539, 17.845], [2.583, 7.984, 21.523], [1.459, 9.73, 19.865], [6.639, 7.868, 17.909], [6.684, 9.717, 19.779], [7.831, 7.986, 21.518], [9.162, 8.818, 15.461], [10.558, 7.987, 21.712], [1.491, 6.18, 19.821], [2.586, 4.489, 21.53], [9.089, 7.986, 23.1], [3.839, 0.979, 23.108], [7.957, 0.886, 19.396], [9.131, 6.225, 19.166], [7.833, 4.494, 21.514], [2.648, 1.005, 19.458], [4.99, 9.729, 23.534], [9.126, 8.433, 17.414], [10.236, 9.736, 23.526], [9.086, 0.986, 23.097], [7.83, 0.987, 21.512], [3.949, 6.18, 19.793], [6.683, 6.272, 19.954], [10.558, 0.99, 21.713], [5.303, 0.98, 21.712], [9.243, 9.698, 19.615], [8.083, -0.103, 14.95], [5.308, 4.482, 21.721], [3.839, 7.978, 23.109], [6.664, 2.747, 19.814], [5.343, 6.271, 18.416], [9.086, 4.486, 23.1], [10.685, 9.742, 18.045], [6.42, 9.732, 22.001], [1.397, 1.027, 17.847], [9.185, 2.941, 19.394], [1.519, 4.119, 17.696], [2.583, 0.991, 21.524], [5.307, 7.98, 21.718], [3.925, -0.426, 18.982], [7.796, 6.238, 23.479], [9.249, 0.936, 17.771], [1.177, 6.237, 22.009], [6.425, 6.232, 22.006], [3.842, 4.48, 23.114], [10.634, 2.658, 18.048], [4.245, 4.666, 17.761], [6.823, 4.679, 17.918], [6.538, 0.963, 17.865], [7.513, 7.763, 14.895], [7.313, 5.061, 14.854], [2.638, 8.344, 15.534], [3.421, 8.296, 11.839], [8.114, 2.468, 13.956], [3.437, 4.009, 15.264], [4.116, 7.809, 17.847], [8.672, 7.651, 11.59], [7.89, 1.809, 16.083], [10.458, 6.013, 16.806], [6.364, 9.321, 14.224], [5.086, 9.709, 15.889], [5.911, 2.818, 16.102], [0.658, 1.638, 14.679]]}, "run_times": ["melt and quench of 2 cells with the learned potential PET-MAD, 64 runs (158 atoms): 3,027 to 5,849 s each on 4 vCPUs (AMD EPYC).", "r²SCAN relaxation, 123 runs (158 atoms): 144 to 1,060 s each on 16 vCPUs (AMD EPYC, Intel Xeon).", "HSE06 single point, 4 runs (158 atoms): 428 to 952 s each on 16 vCPUs (AMD EPYC, Intel Xeon)."]}